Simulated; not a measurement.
{"formula": "Ti5NbPt2", "space_group": "P-4m2", "property": "orbital make-up of the electronic states", "method": {"name": "r²SCAN, with Löwdin's projections of the states", "program": "our DFT code", "known_error": "In our tests on 61 crystals, our DFT code and VASP agreed within 0.05 eV on a centre and 1 point on a share nine times in ten, but another choice of orbitals often changes a share by 10 to 60% of itself, and typically moves a centre by 0.1 eV, or by 0.3 for an early metal's d and 0.7 for a metal's p."}, "notes": ["Our DFT code projects the states on free atoms' orbitals, made orthogonal by Löwdin's method, and our own script averages over energy, so counts and shares are approximate.", "A shell's centre is the mean energy of the middle 80% of its filled states, over all its element's atoms, and its marks are the means around their 10% and 90% points. Its count includes its share of the bonds, so a formally empty shell has one too.", "Energies are from the Fermi level, and states are counted down to −12 eV, or −17 for Ti 3d and Nb 4d. A shell may have gaps between its marks, so its centre is a mean and needn't be a level. Weight in a distant band can pull a mark far out, and the centre too.", "Densities of states are of both spins, and are converged to about 5%, except beside narrow peaks and in dips. Those at the Fermi level are averaged over about 0.1 eV, so beside a steep edge they take in its tail.", "The rest of the states lies in shells that aren't named, such as most elements' outer s, or in no orbital, as between the atoms. Most metals' empty p shells aren't projected on, so their neighbours' counts and shares take in part of that weight.", "These states are calculated without spin–orbit coupling, which would split Pt 5d."], "caution": "The crystal's structure or ground state is in some doubt; see the notes after the results.", "structure": {"cell": {"a": 5.087, "c": 4.991}, "sites": [["Ti", "1a", 0, 0, 0], ["Ti", "4k", 0.2508, 0.5, 0.2463], ["Nb", "1d", 0, 0, 0.5], ["Pt", "2g", 0, 0.5, 0.7491]], "relaxed_in": "r²SCAN", "starting_structure": "a calculated one from the Open Quantum Materials Database"}, "values": {"filled_shells": {"Ti 3d": {"electrons_per_atom": 2.9, "centre_eV": -1.46, "lower_mark_eV": -4.4, "upper_mark_eV": -0.3}, "Nb 4d": {"electrons_per_atom": 4.4, "centre_eV": -1.96, "lower_mark_eV": -4.7, "upper_mark_eV": -0.5}, "Pt 5d": {"electrons_per_atom": 8.8, "centre_eV": -4.19, "lower_mark_eV": -4.7, "upper_mark_eV": -2.8}}, "states_at_the_fermi_level_per_eV_per_atom": 0.67, "mean_states_per_eV_per_atom_in_ranges_from_the_fermi_level": {"−1.5 to 0 eV": 1.29, "−0.3 to 0 eV": 0.79, "0 to 0.3 eV": 0.67, "0 to 1.5 eV": 1.03}, "shares_at_the_fermi_level_percent": {"Ti 3d": 66, "Nb 4d": 13, "Pt 5d": 7, "the rest": 14}, "states_at_the_fermi_level_per_eV_per_atom_of_its_element": {"Ti 3d": 0.71, "Nb 4d": 0.71, "Pt 5d": 0.19}}, "ground_state": {"method": "r²SCAN", "program": "our DFT code", "energy_above_hull_meV_per_atom": 0, "magnetic_order": "antiferromagnetic"}, "notes_on_the_results": {"notes": ["Within 1.5 eV of the Fermi level the density of states, per eV and atom and averaged over about 0.1 eV, is highest (1.79) at −1.15 eV. It stays above half of that from −1.43 to −0.23 eV. Within 1.5 eV of the Fermi level it is lowest (0.62) at +0.35 eV.", "The remaining notes are on the crystal's structure and ground state.", "DFT often gives a metal weak moments that the real one lacks, so this one's may not be real."]}, "run_times": {"this_property": ["Our DFT code, r²SCAN single point with density of states (8 atoms, 7×7×7 k-mesh, 13×13×13 k-mesh for the density of states, spin-polarised): 87 s on 16 vCPUs (AMD EPYC)."]}}